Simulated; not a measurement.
{"formula": "C3H3CuN2", "space_group": "P2_1/c", "property": "orbital make-up of the electronic states", "method": {"name": "r²SCAN+rVV10, with Löwdin's projections of the states", "program": "our DFT code", "known_error": "In our tests on 61 crystals, our DFT code and VASP agreed within 0.05 eV on a centre and 1 point on a share nine times in ten, but another choice of orbitals often changes a share by 10 to 60% of itself, and typically moves a centre by 0.1 eV, or by 0.3 for an early metal's d and 0.7 for a metal's p."}, "notes": ["Our DFT code projects the states on free atoms' orbitals, made orthogonal by Löwdin's method, and our own script averages over energy, so counts and shares are approximate.", "A shell's centre is the mean energy of the middle 80% of its filled states, over all its element's atoms, and its marks are the means around their 10% and 90% points. Its count includes its share of the bonds, so a formally empty shell has one too.", "What a shell has below the lowest energy that is counted, as in the 2s bands of N, O and F, is left out, so its count can be short.", "Energies are from the valence-band top, and states are counted down to −12 eV. A shell may have gaps between its marks, so its centre is a mean and needn't be a level. Weight in a distant band can pull a mark far out, and the centre too.", "The shares of the highest filled and the lowest empty state are means over any states that are degenerate with them. Those within 0.3 eV can differ, since a flatter band nearby can outweigh that state.", "The rest of the states lies in shells that aren't named, such as most elements' outer s, or in no orbital, as between the atoms. Most metals' empty p shells aren't projected on, so their neighbours' counts and shares take in part of that weight.", "The remaining notes are on the crystal's structure and ground state.", "The gap in r²SCAN+rVV10 is typically 20 to 30% too narrow, by our tests."], "structure": {"cell": {"a": 8.327, "b": 7.955, "c": 7.504, "beta": 117.07}, "sites": [["Cu", "4e", 0.1137, 0.0614, 0.1542], ["C", "4e", 0.0126, 0.1417, 0.8457], ["C", "4e", 0.2914, 0.5557, 0.1773], ["C", "4e", 0.4799, 0.5506, 0.2277], ["N", "4e", 0.0604, 0.2461, 0.2808], ["N", "4e", 0.3686, 0.0475, 0.2309], ["H", "4e", 0.2277, 0.6655, 0.0845], ["H", "4e", 0.2239, 0.0577, 0.595], ["H", "4e", 0.2742, 0.5627, 0.313]], "relaxed_in": "r²SCAN+rVV10", "starting_structure": "a measured one from the Crystallography Open Database"}, "values": {"filled_shells": {"Cu 3d": {"electrons_per_atom": 9.6, "centre_eV": -1.45, "lower_mark_eV": -4.4, "upper_mark_eV": -0.4}, "C 2p": {"electrons_per_atom": 2.7, "centre_eV": -5.87, "lower_mark_eV": -8.2, "upper_mark_eV": -3.2}, "N 2p": {"electrons_per_atom": 3.7, "centre_eV": -5.13, "lower_mark_eV": -7.9, "upper_mark_eV": -2.7}, "H 1s": {"electrons_per_atom": 0.6, "centre_eV": -6.68, "lower_mark_eV": -8.7, "upper_mark_eV": -4.3}}, "shares_within_0.3_eV_of_the_valence_band_top_percent": {"Cu 3d": 65, "C 2p": 12, "N 2p": 6, "H 1s": 1, "the rest": 17}, "shares_within_0.3_eV_of_the_conduction_band_bottom_percent": {"C 2p": 45, "N 2p": 34, "Cu 3d": 3, "H 1s": 3, "the rest": 15}, "shares_of_the_highest_filled_state_percent": {"Cu 3d": 63, "C 2p": 11, "N 2p": 7, "H 1s": 1, "the rest": 18}, "shares_of_the_lowest_empty_state_percent": {"C 2p": 45, "N 2p": 33, "H 1s": 3, "Cu 3d": 2, "the rest": 16}}, "ground_state": {"method": "r²SCAN+rVV10", "program": "our DFT code", "energy_above_hull_meV_per_atom": 269, "magnetic_order": "none"}, "notes_on_the_results": {"notes": ["The remaining notes are on the crystal's structure and ground state.", "Its volume ends 8% smaller than in the measured structure from which it began. The calculation leaves out thermal and zero-point expansion."]}, "run_times": {"this_property": ["Our DFT code, r²SCAN+rVV10 single point with density of states (36 atoms, 4×4×4 k-mesh, 504-point k-mesh for the density of states): 65 s on 16 vCPUs (AMD EPYC)."]}}